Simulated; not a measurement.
{"formula": "Sr2RhPd3Sb4", "space_group": "P-4m2", "property": "orbital make-up of the electronic states", "method": {"name": "r²SCAN, with Löwdin's projections of the states", "program": "our DFT code", "known_error": "In our tests on 61 crystals, our DFT code and VASP agreed within 0.05 eV on a centre and 1 point on a share nine times in ten, but another choice of orbitals often changes a share by 10 to 60% of itself, and typically moves a centre by 0.1 eV, or by 0.3 for an early metal's d and 0.7 for a metal's p."}, "notes": ["Our DFT code projects the states on free atoms' orbitals, made orthogonal by Löwdin's method, and our own script averages over energy, so counts and shares are approximate.", "A shell's centre is the mean energy of the middle 80% of its filled states, over all its element's atoms, and its marks are the means around their 10% and 90% points. Its count includes its share of the bonds, so a formally empty shell has one too.", "Energies are from the Fermi level, and states are counted down to −12 eV, or −17 for Sb 5s and Sb 5p. A shell may have gaps between its marks, so its centre is a mean and needn't be a level. Weight in a distant band can pull a mark far out, and the centre too.", "Densities of states are of both spins, and are converged to about 5%, except beside narrow peaks and in dips. Those at the Fermi level are averaged over about 0.1 eV, so beside a steep edge they take in its tail.", "The rest of the states lies in shells that aren't named, such as most elements' outer s, or in no orbital, as between the atoms. Most metals' empty p shells aren't projected on, so their neighbours' counts and shares take in part of that weight.", "The empty d shell of Sr is projected on for the shares, and not for the counts.", "The d shell of Sr is wide enough to take in part of the neighbours' states, so its weight at the Fermi level can be too high.", "These states are calculated without spin–orbit coupling, which would split Sb 5p."], "values": {"filled_shells": {"Rh 4d": {"electrons_per_atom": 8.6, "centre_eV": -2.25, "lower_mark_eV": -4.1, "upper_mark_eV": -0.6}, "Pd 4d": {"electrons_per_atom": 9.4, "centre_eV": -3.41, "lower_mark_eV": -4.8, "upper_mark_eV": -1.8}, "Sb 5s": {"electrons_per_atom": 1.7, "centre_eV": -9.77, "lower_mark_eV": -11.2, "upper_mark_eV": -3.9}, "Sb 5p": {"electrons_per_atom": 3.7, "centre_eV": -3.44, "lower_mark_eV": -5.5, "upper_mark_eV": -0.6}}, "states_at_the_fermi_level_per_eV_per_atom": 0.51, "mean_states_per_eV_per_atom_in_ranges_from_the_fermi_level": {"−1.5 to 0 eV": 0.56, "−0.3 to 0 eV": 0.54, "0 to 0.3 eV": 0.48, "0 to 1.5 eV": 0.39}, "shares_at_the_fermi_level_percent": {"Sb 5p": 37, "Rh 4d": 19, "Pd 4d": 17, "Sr 4d": 15, "Sb 5s": 5, "the rest": 7}, "states_at_the_fermi_level_per_eV_per_atom_of_its_element": {"Sr 4d": 0.39, "Rh 4d": 0.98, "Pd 4d": 0.28, "Sb 5s": 0.057, "Sb 5p": 0.47}}, "structure": {"cell": {"a": 4.659, "c": 10.702}, "sites": [["Sr", "2g", 0, 0.5, 0.2439], ["Rh", "1a", 0, 0, 0], ["Pd", "1b", 0.5, 0.5, 0], ["Pd", "2g", 0, 0.5, 0.6314], ["Sb", "1c", 0.5, 0.5, 0.5], ["Sb", "1d", 0, 0, 0.5], ["Sb", "2g", 0, 0.5, 0.8794]], "relaxed_in": "r²SCAN", "starting_structure": "a calculated one from the Alexandria database"}, "ground_state": {"method": "r²SCAN", "program": "our DFT code", "energy_above_hull_meV_per_atom": 26, "magnetic_order": "none"}, "notes_on_the_results": {"notes": ["Within 1.5 eV of the Fermi level the density of states, per eV and atom and averaged over about 0.1 eV, is highest (0.64) at the lower end of that range. Within 1.5 eV of the Fermi level it is lowest (0.27) at the upper end of that range."]}, "run_times": {"this_property": ["Our DFT code, r²SCAN single point with density of states, 2 runs (10 atoms, 256 k-points, 1,176-point k-mesh for the density of states): 36 to 56 s each on 16 vCPUs (AMD EPYC).", "Of these, the runs added for the analysis of the shells (methods run: r²SCAN) used 9.6 vCPU-minutes.", "Of these, the runs added for the analysis of the Fermi level (methods run: r²SCAN) used 15 vCPU-minutes.", "A calculation may also rest on runs that weren't added for it."]}}